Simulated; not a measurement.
{"formula": "Zr4CuAl", "space_group": "I422", "property": "optical response and colour of a metal", "method": {"name": "r²SCAN", "program": "dft", "known_error": "In our tests on 21 metals, its reflectance near 633 nm missed the measured one by 4 percentage points in the median, but by 19 to 28 in copper, TiN and AuAl₂, and in an earlier test by 38 in VN."}, "notes": ["The spectrum is that of independent particles, without local fields or spin–orbit coupling. The free electrons' damping isn't calculated, but taken as 0.1 eV. The transitions between bands are smeared by 0.1 eV, and their lifetimes, which would smooth peaks and dips, are left out.", "A reflectance is a flat surface's at normal incidence, and the colour is that of its mirror reflection in daylight. They and ε are means over polarisations. The film is free-standing and has that mean ε, and the sunlight is AM1.5G. The sphere is far smaller than the wavelength, and a value for a range is a mean over photon energy.", "The lowest plasmon is taken as the first energy at which ε₁ rises through zero with an ε₂ under 2, or under 5 if that zero is sharp. The strongest peak of energy loss can lie far higher. Over 8 eV ε₁ often grazes zero, so the plasmon can be many eV wide, and another zero could have counted. Its energy hasn't been tested against measurement."], "structure": {"cell": {"a": 7.006, "c": 4.872}, "sites": [["Zr", "8j", 0.347, 0.847, 0.25], ["Cu", "2a", 0, 0, 0], ["Al", "2b", 0, 0, 0.5]], "relaxed_in": "r²SCAN", "starting_structure": "a calculated one from the Alexandria database"}, "values": {"unscreened_plasma_energy_of_free_electrons_eV": 2.31, "least_unscreened_plasma_energy_over_polarisations_eV": 2.2, "polarisation_of_plasmon_and_onset": "along c", "lowest_plasmon_eV": 15.8, "interband_onset_eV": null, "reflectance_percent": {"450 nm": 58, "550 nm": 61, "633 nm": 60, "650 nm": 61}, "permittivity_at_633_nm": {"ε1": -5.0, "ε2": 23}, "interband_ε2": {"0.5 eV": 102, "0.75 eV": 58, "1 eV": 58, "1.25 eV": 47, "1.5 eV": 33, "2 eV": 22, "3 eV": 13, "5 eV": 7.6}, "plasmonic_quality_−ε1/ε2_at_633_nm": 0.22, "colour_CIELAB": {"L*": 82, "a*": -1, "b*": 2, "C*": 2}, "sunlight_absorbed_by_an_opaque_piece_percent": 36, "daylight_through_a_10_nm_film_percent": 20, "width_of_hyperbolic_range_eV": 0.0, "absorption_of_a_small_sphere_in_water_um2_per_um3": {"400 to 700 nm": 15, "700 to 1350 nm": 3.8}, "mean_interband_ε2_from_800_to_2500_nm": 57}, "ground_state": {"method": "r²SCAN", "program": "dft", "energy_above_hull_meV_per_atom": 28, "magnetic_order": "none"}, "notes_on_the_results": {"notes": ["The free electrons' plasma energy is 2.31 eV (2.2 across c and 2.5 along c). The plasmon is given for light polarised along c, where the crystal conducts best. That polarisation's ε₁ first rises through zero at 0.12 eV, but with an ε₂ of 315 that is too damped to count as a plasmon. The lowest zero that is sharp, or has little loss, is the plasmon at 15.80 eV.", "For light polarised along c, the ε₂ of the transitions between bands is already over 1 at 0.3 eV, the lowest energy that is looked at, so no onset is given. A clear window, in which it stays under 1 just above the plasmon, is looked for only where the plasmon lies under 5 eV.", "At 633 nm, depending on the polarisation, it reflects 58% across c and 63% along c, a contrast of 5 points.", "The absorption of a small sphere of it in water has no strong, clear peak between 0.5 and 5 eV, but rises to 67 μm² per μm³ by 5 eV. The sphere's plasmon needs ε₁ near −3.5 and a small ε₂.", "From 6.71 eV to 6.99 eV, ε₁ is negative for one polarisation and positive for another, and that is the widest of several such stretches. But to count as hyperbolic it has to be larger in size than ε₂ in both, and no such range is 0.05 eV wide. Within that stretch it comes nearest at 6.84 eV, where ε is 0.39 + 4.9i across c and −1.6 + 2.3i along c."]}, "run_times": {"this_property": ["r²SCAN single point with independent-particle optics (6 atoms, 500 k-points, 250-point k-mesh for the optics, 91 bands, k·p interpolation between the k-points): 45 s on 4 vCPUs (AMD EPYC)."]}}